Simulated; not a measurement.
{"formula": "SrPd7Sn2P2", "space_group": "C2/m", "property": "optical response and colour of a metal", "method": {"name": "r²SCAN", "program": "dft", "known_error": "In our tests on 21 metals, its reflectance near 633 nm missed the measured one by 4 percentage points in the median, but by 19 to 28 in copper, TiN and AuAl₂, and in an earlier test by 38 in VN."}, "notes": ["The spectrum is that of independent particles, without local fields or spin–orbit coupling. The free electrons' damping isn't calculated, but taken as 0.1 eV. The transitions between bands are smeared by 0.1 eV, and their lifetimes, which would smooth peaks and dips, are left out.", "A reflectance is a flat surface's at normal incidence, and the colour is that of its mirror reflection in daylight. They and ε are means over polarisations. The film is free-standing and has that mean ε, and the sunlight is AM1.5G. The sphere is far smaller than the wavelength, and a value for a range is a mean over photon energy.", "The lowest plasmon is taken as the first energy at which ε₁ rises through zero with an ε₂ under 2, or under 5 if that zero is sharp. The strongest peak of energy loss can lie far higher. Over 8 eV ε₁ often grazes zero, so the plasmon can be many eV wide, and another zero could have counted. Its energy hasn't been tested against measurement."], "caution": "The crystal's structure or ground state is in some doubt; see the notes after the results.", "values": {"unscreened_plasma_energy_of_free_electrons_eV": 3.99, "least_unscreened_plasma_energy_over_polarisations_eV": 2.79, "polarisation_of_plasmon_and_onset": "in the direction in which the crystal conducts best", "lowest_plasmon_eV": 12.94, "interband_onset_eV": null, "reflectance_percent": {"450 nm": 40, "550 nm": 48, "633 nm": 49, "650 nm": 50}, "permittivity_at_633_nm": {"ε1": -1.0, "ε2": 13}, "interband_ε2": {"0.5 eV": 51, "0.75 eV": 33, "1 eV": 28, "1.25 eV": 22, "1.5 eV": 17, "2 eV": 13, "3 eV": 9.6, "5 eV": 6.0}, "plasmonic_quality_−ε1/ε2_at_633_nm": 0.08, "colour_CIELAB": {"L*": 75, "a*": -1, "b*": 8, "C*": 8}, "sunlight_absorbed_by_an_opaque_piece_percent": 45, "daylight_through_a_10_nm_film_percent": 35, "width_of_hyperbolic_range_eV": 0.0, "absorption_of_a_small_sphere_in_water_um2_per_um3": {"400 to 700 nm": 22, "700 to 1350 nm": 7.2}, "mean_interband_ε2_from_800_to_2500_nm": 28}, "structure": {"cell": {"a": 6.303, "b": 6.15, "c": 11.728, "beta": 92.61}, "sites": [["Sr", "2a", 0, 0, 0], ["Pd", "2b", 0, 0.5, 0], ["Pd", "4i", 0.3617, 0, 0.595], ["Pd", "8j", 0.1079, 0.2428, 0.7467], ["Sn", "4i", 0.1598, 0, 0.3951], ["P", "4i", 0.3689, 0, 0.8164]], "relaxed_in": "r²SCAN", "starting_structure": "a calculated one from the Alexandria database"}, "ground_state": {"method": "r²SCAN", "program": "dft", "energy_above_hull_meV_per_atom": 111, "magnetic_order": "none"}, "notes_on_the_results": {"notes": ["The free electrons' plasma energy is 3.99 eV (4.5 nearly perpendicular to the bc plane, 4.4 along b and 2.8 at 3° from c). The plasmon is given for light polarised in the direction in which the crystal conducts best. That polarisation's ε₁ first rises through zero at 2.49 eV, but with an ε₂ of 8.9 that is too damped to count as a plasmon. The lowest zero that is sharp, or has little loss, is the plasmon at 12.94 eV.", "For light polarised in the direction in which the crystal conducts best, the ε₂ of the transitions between bands is already over 1 at 0.3 eV, the lowest energy that is looked at, so no onset is given. A clear window, in which it stays under 1 just above the plasmon, is looked for only where the plasmon lies under 5 eV.", "At 633 nm, by axis, ε is −2.9 + 13i at 30° from a, −2.4 + 11i along b and 2.3 + 16i at 28° from c. Depending on the polarisation, the reflectance runs from 48 to 51%, a contrast of 3 points.", "The absorption of a small sphere of it in water has no strong, clear peak between 0.5 and 5 eV, but rises to 63 μm² per μm³ by 5 eV. The sphere's plasmon needs ε₁ near −3.5 and a small ε₂.", "From 5.13 eV to 7.48 eV, ε₁ is negative for one polarisation and positive for another, and that is the widest of several such stretches. But to count as hyperbolic it has to be larger in size than ε₂ in both, and no such range is 0.05 eV wide. Within that stretch it comes nearest at 5.52 eV, where ε is −0.73 + 6.2i at 41° from a and 0.96 + 5.3i at 38° from c.", "The remaining notes are on the crystal's structure and ground state.", "Started from a learned potential's guess instead, DFT relaxes the crystal into another form, with space group C2/m and 18.70 Å³ per atom, which is 5 meV per atom lower."]}, "run_times": {"this_property": ["r²SCAN single point with independent-particle optics (12 atoms, 288 k-points, 197 bands, k·p interpolation between the k-points): 2.5 min on 16 vCPUs (Intel Xeon)."]}}